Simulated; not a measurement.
{"formula": "AgPd(SO4)2", "space_group": "C2/m", "property": "surface energy and band edges", "of": {"face": "(1 0 0)", "termination": "O, with O at 0.10 Å and S at 0.80 Å beneath it as cut"}, "method": {"name": "r²SCAN on a slab, with HSE06 for the band edges that are marked so", "program": "dft", "known_error": "Magnets with a gap are untested, and on ten faces of other crystals ionisation energies were on average 0.8 eV too low in r²SCAN and 0.4 eV off in HSE06, and up to 1.7 and 1.1 too low."}, "notes": ["The slab was started in the crystal's magnetic order, and no other was tried at the face.", "The moments are sizes, for each element's outermost atoms, however deep those lie. Each is within a sphere whose radius is about 0.4 of its atom's shortest bond, so a change in that bond at the face changes the value by that alone.", "The cut breaks 5.4 Ag–O (2.39 Å) and 5.4 Pd–O (2.24 Å) bonds per nm², for the two new faces together.", "The slab's atoms weren't shaken in DFT, so any distortion that orders the orbitals at the face may have been missed. In our tests with a U on six faces whose ions have a choice of orbitals, shaking lowered two surface energies, by 12 and 23%.", "The slab is bare and stoichiometric. A learned potential (PET-OMat) chose its cut and starting positions, from which r²SCAN relaxed it, with its middle held. A reconstruction may have been missed.", "The remaining notes are on the crystal's structure and ground state.", "r²SCAN can choose the wrong magnetic order, or give one to a crystal that really has none."], "caution": "The crystal's structure or ground state is in some doubt; see the notes after the results.", "values": {"surface_energy_J_per_m2": 0.33, "ionisation_energy_eV": 7.89, "electron_affinity_eV": 7.53, "ionisation_energy_hse06_eV": 8.73, "electron_affinity_hse06_eV": 7.5, "gap_at_face_eV": 0.35, "tensile_surface_stress_averaged_over_directions_N_per_m": 1.0, "outer_atoms_move_out_from_slab_middle_A": {"O": -0.04}, "moment_within_spheres_of_topmost_atoms_μB": {"Pd": 0.56}, "their_moment_within_spheres_in_the_crystal_μB": {"Pd": 0.68}}, "structure": {"cell": {"a": 8.281, "b": 5.158, "c": 7.241, "beta": 88.09}, "sites": [["Ag", "2a", 0, 0, 0], ["Pd", "2c", 0, 0, 0.5], ["S", "4i", 0.3614, 0, 0.7185], ["O", "4i", 0.2643, 0, 0.5548], ["O", "4i", 0.2767, 0, 0.8966], ["O", "8j", 0.0286, 0.2629, 0.2872]], "relaxed_in": "r²SCAN", "starting_structure": "a calculated one, made by putting other elements into a structure from the Materials Project or the Crystallography Open Database and relaxing it with the learned potential PET-OMat", "slab": {"atoms": 120, "thickness_A": 20.7, "surface_cell": {"a": 5.16, "b": 14.48, "gamma": 90.0}}}, "ground_state": {"method": "r²SCAN", "program": "dft", "energy_above_hull_meV_per_atom": 0, "magnetic_order": "antiferromagnetic"}, "notes_on_the_results": {"notes": ["The remaining notes are on the crystal's structure and ground state.", "Without a U, the gap in r²SCAN of a compound with moments on an open d shell can be several times too narrow."]}, "run_times": {"this_property": ["The learned potential PET-OMat, first guess at the structure, which DFT may not use (24 atoms): 8 s on 4 vCPUs (Intel Xeon).", "The learned potential PET-OMat, screening and relaxations of candidate slabs, 4 runs: from 1.9 min (at most 96 atoms, 1 face) to 13 min (at most 96 atoms, 11 faces) on 16 vCPUs, summing to 22 min.", "r²SCAN relaxation in a fixed cell, 7 runs (spin-polarised, cell with vacuum): from 2.4 min (72 atoms, 10 k-points, 7 steps) to 11 min (120 atoms, 10 k-points, 9 steps) on 16 vCPUs, summing to 33 min.", "r²SCAN single point, 12 runs (spin-polarised): from 24 s (24 atoms, 108 k-points) to 5.2 min (144 atoms, 12 k-points, cell with vacuum) on 16 vCPUs, summing to 22 min.", "r²SCAN single point with band energies, 5 runs (spin-polarised): from 10 s (24 atoms, 36 k-points, bands at 1 k-point) to 6.4 min (144 atoms, 12 k-points, bands at 13 k-points, cell with vacuum) on 16 vCPUs (AMD EPYC), summing to 17 min.", "HSE06 single point with band energies (24 atoms, 36 k-points, bands at 4 k-points, spin-polarised): 72 s on 16 vCPUs (AMD EPYC).", "HSE06 single point, 3 runs (spin-polarised, cell with vacuum): from 10 min (96 atoms, 4 k-points) to 13 min (72 atoms, 8 k-points) on 16 vCPUs (AMD EPYC), summing to 35 min.", "Together these used 35 vCPU-hours.", "These runs were for 3 cuts of its faces together."]}}